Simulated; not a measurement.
{"reaction": "SiCl4(OH2) → SiCl4 + H2O", "what": "Loss of OH2 from aquatetrachlorosilicon as a neutral molecule, in the gas", "ligands": {"OH2": "aqua"}, "about": "Each species is calculated as one uncharged molecule in vacuum, in its lowest form found, whatever its form in a real solid, liquid or vapour. Molecules are chosen to fill series, and some have never been made.", "series": ["Loss of OH2 from MCl4(OH2) as a neutral molecule, in the gas", "Loss of L from SiCl4L as a neutral molecule, in the gas"], "method": {"program": "The DFT code, in Gaussian basis sets, with all electrons and scalar relativity (X2C).", "structures": "Shapes, conformers and spins were searched with the learned potential OrbMol-v2. The lowest few of each spin were then relaxed in PBE0-D3(BJ), which also gave the harmonic vibrations. That used x2c-TZVPPall on C and H, and the energies' basis on other atoms.", "energies": "Single points on those structures, each with a search for lower electronic states, in x2c-TZVPPall (quadruple zeta from K on) with added diffuse functions, and with no counterpoise correction. Open shells are unrestricted, and so is a singlet where that lowers it. Each species has the spin that is lowest in ωB97M-V, which is the main method. ωB97M(2) is a double hybrid.", "CCSD(T)": "On restricted Hartree–Fock orbitals, in x2c-TZVPPall, plus MP2's change on going to x2c-QZVPPall with added diffuse functions. Hf to Hg instead have cc-pwCVTZ-PP and cc-pwCVQZ-PP, with core potentials. The valence is correlated, with any shells just under it, and the rest is frozen. It isn't extrapolated to a complete basis.", "thermal_terms": "An ideal gas at 1 bar, of rigid rotors with PBE0-D3(BJ)'s unscaled harmonic vibrations. The entropy of modes under about 100 cm⁻¹ is damped by Grimme's formula. Only one conformer counts, so entropies and free energies of floppy molecules are rough. All the methods share these terms, and the spin–orbit shift.", "charges_and_bond_orders": "Intrinsic charges and spin populations come from the DFT code's own form of intrinsic atomic orbitals, and bond orders are Wiberg–Mayer indices in similar orbitals.", "spin_orbit_coupling": "Only degenerate radicals' first-order lowering is counted, from their PBE0 orbitals, or for a free atom from the DFT code's built-in PBE atom."}, "check_against_measurements": "This reaction counts as unchecked, as the check had too few cases like it. On 25 measured binding enthalpies of neutral ligands (mostly CO on transition metals, and amines and ethers on group 13), ωB97M-V is off by a mean of 13 kJ/mol (12%), and misses the marks that were set beforehand.", "check_of_the_search": "Of 139 random reactions that were searched again, with 2.5 times the effort and other random starts, 0 of 263 species and 2 of 32 saddles came out over 4 kJ/mol lower. The largest fall in a barrier was 41 kJ/mol (13%). The reaction enthalpies moved by a mean of 0.1 kJ/mol (0.04%). That leaves out 1 whose repeat hadn't ended.", "products_less_reactants": {"enthalpy_at_298_K_kJ_per_mol": {"ωB97M-V": 3.7, "PBE0-D3(BJ)": 3.4, "r²SCAN-D4": 4.0, "ωB97M(2)": 2.8, "CCSD(T)": 2.1}, "agreement": "The 5 values leave its sign open, as at least one is within 4 kJ/mol of zero. They span 2 kJ/mol.", "its_parts_kJ_per_mol": {"ωB97M-V electronic energy": 8.7, "spin–orbit shift": 0.0, "PBE0-D3(BJ) zero-point energy": -2.4, "heating to 298 K": -2.6}, "PBE0-D3(BJ)_entropy_at_298_K_J_per_mol_K": 76, "ωB97M-V_Gibbs_energy_at_1_bar_kJ_per_mol": {"298 K": -19, "500 K": -38, "700 K": -58}, "D3(BJ)_dispersion's_part_of_PBE0's_value_kJ_per_mol": 5.5}, "the_broken_bond_in_PBE0-D3(BJ)": {"ligand": "OH2", "binds": "not bonded to the centre", "distances_Å": {"Si–O": 3.61}, "bond_order": 0.0, "ligand's_intrinsic_charge_e": -0.01, "ligand's_Bader_charge_e": 0.0, "electronic_energy_to_part_the_unrelaxed_fragments_kJ_per_mol": 9, "their_relaxation_afterwards_kJ_per_mol": {"the rest": 0, "the ligand": 0}}, "ceilings_on_the_rate": {"method": "A rough ceiling, as no path was searched: the equilibrium constant, times the rate at which the two products would rejoin if every collision of hard spheres 5 Å across did so, and at most kT/h. A barrier to rejoining, a change of spin or the need to line up makes the real rate lower, perhaps by powers of ten. It's the forward rate alone, in the high-pressure limit, so a small molecule at a reactor's pressure can be far slower, and a surface far faster. The rates aren't checked against measurements, and an error of 10 kJ/mol changes one 8-fold at 300 °C. The methods share their entropies, whose error can be tenfold too, and isn't in the spread.", "200 °C": "In every method it's at the cap that kT/h sets, 10^13.0 per s, so the energies don't limit it.", "300 °C": "In every method it's at the cap that kT/h sets, 10^13.1 per s, so the energies don't limit it.", "400 °C": "In every method it's at the cap that kT/h sets, 10^13.1 per s, so the energies don't limit it."}, "species": [{"species": "SiCl4(OH2)", "name": "aquatetrachlorosilicon", "formula": "H2Cl4OSi", "spin": "singlet", "starts_relaxed": {"by the learned potential": 40, "by DFT, until clearly higher": 4}, "in_PBE0-D3(BJ)": {"bonds_to_the_centre": [{"ligand": "Cl", "count": 1, "distances_Å": {"Si–Cl": 2.013}, "bond_order": 0.93, "relaxed_force_constant_N_per_m": 313, "ligand's_intrinsic_charge_e": -0.27}, {"ligand": "Cl", "count": 3, "distances_Å": {"Si–Cl": 2.027}, "bond_order": 0.89, "relaxed_force_constant_N_per_m": 258, "ligand's_intrinsic_charge_e": -0.29}, {"ligand": "OH2", "count": 1, "binds": "not bonded to the centre", "distances_Å": {"Si–O": 3.61}, "bond_order": 0.0, "ligand's_intrinsic_charge_e": -0.01}], "angles_degrees": {"Cl–Si–Cl": [108, 109, 110, 111]}, "centre's_charge_e": {"intrinsic": 1.13, "Bader": 2.96}, "dipole_moment_D": 1.46, "highest_filled_level_eV": -9.06, "orbital_gap_eV": 8.15, "zero_point_energy_kJ_per_mol": 78.3, "entropy_at_298_K_J_per_mol_K": 444, "strongest_harmonic_infrared_bands_[cm⁻¹,km/mol]": [[114, 269], [611, 325], [629, 168], [1637, 55], [3967, 53]], "atoms_Å": "Si 0.000 0.000 0.000; Cl 0.332 1.092 -1.658; Cl 1.642 -0.005 1.189; Cl -1.583 0.736 1.030; Cl -0.413 -1.911 -0.526; O 0.731 3.380 1.035; H 1.366 3.013 1.651; H -0.096 3.400 1.518"}}, {"species": "SiCl4", "name": "silicon tetrachloride", "formula": "Cl4Si", "spin": "singlet", "starts_relaxed": {"by the learned potential": 16, "by DFT, until clearly higher": 3}, "in_PBE0-D3(BJ)": {"bonds_to_the_centre": [{"ligand": "Cl", "count": 4, "distances_Å": {"Si–Cl": 2.022}, "bond_order": 0.91, "relaxed_force_constant_N_per_m": 307, "ligand's_intrinsic_charge_e": -0.28}], "angles_degrees": {"Cl–Si–Cl": [109, 110]}, "centre's_charge_e": {"intrinsic": 1.13, "Bader": 2.96}, "dipole_moment_D": 0.0, "highest_filled_level_eV": -9.56, "orbital_gap_eV": 8.68, "zero_point_energy_kJ_per_mol": 19.2, "entropy_at_298_K_J_per_mol_K": 332, "strongest_harmonic_infrared_bands_[cm⁻¹,km/mol]": [[216, 16], [619, 517]], "atoms_Å": "Si 0.000 0.000 0.000; Cl 1.470 -1.113 -0.829; Cl 0.622 1.916 0.169; Cl -0.445 -0.730 1.832; Cl -1.647 -0.074 -1.170"}}, {"species": "H2O", "name": "water", "formula": "H2O", "smiles": "O", "spin": "singlet"}], "notes_on_the_results": {"remarks": ["In the lowest form found, OH2 is only loosely held, over 1.3 times the sum of the covalent radii from the centre."]}, "run_times": ["search over shapes, conformers and spins, with the learned potential OrbMol-v2, 3 runs (3 to 8 atoms): 13 to 58 s each on 4 vCPUs (AMD EPYC, Intel Xeon).", "PBE0-D3(BJ) relaxations and vibrations, in the DFT code, 3 runs (3 to 8 atoms): 7 to 414 s each on 4 vCPUs (AMD EPYC).", "single points in four functionals, with PBE0's charges and bond orders, in the DFT code, 3 runs (3 to 8 atoms): 13 to 89 s each on 4 vCPUs (AMD EPYC).", "CCSD(T) in a triple-zeta basis, and MP2 in a quadruple-zeta one, in the DFT code (8 atoms): 37 s on 16 vCPUs (AMD EPYC).", "CCSD(T) in a triple-zeta basis, and MP2 in a quadruple-zeta one, in the DFT code (5 atoms): 15 s on 8 vCPUs (AMD EPYC).", "CCSD(T) in a triple-zeta basis, and MP2 in a quadruple-zeta one, in the DFT code (3 atoms): 3 s on 4 vCPUs (AMD EPYC).", "PBE0-D3(BJ) single points of the two unrelaxed fragments, in the DFT code (5 atoms): 7 s on 4 vCPUs (AMD EPYC)."]}